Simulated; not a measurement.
{"formula": "C6H6Cl2HgN2O", "space_group": "P-1", "property": "electric field gradients and quadrupole couplings", "method": {"name": "r²SCAN+rVV10", "program": "dft", "known_error": "These runs use's own PAW data, which differ from the ground state's."}, "notes": ["The gradients are for atoms at rest. Vzz is the tensor's principal value of largest size. A coupling is the size of eQVzz/h, for the isotope's tabulated quadrupole moment Q (Stone, IAEA, INDC(NDS)-0833, 2021). A site's number counts its element's sites in the structure's order.", "Spin–orbit coupling is left out, which can move the gradients at and beside Hg. In our tests it moved some heavy elements' by next to nothing, and Bi's in Bi₂Se₃ by over half.", "We haven't compared a gradient at Hg with measurement, so the known error doesn't cover it.", "Our tests had no ²H, and no ¹⁴N in a molecule. Where water or a CH₃, NH₃ or NH₄ group turns, a measured coupling is an average, and can be far smaller.", "The remaining notes are on the crystal's structure and ground state.", "In a crystal of molecules, the gap in r²SCAN+rVV10 was typically 35 to 45% narrower than by G₀W₀ in our tests."], "caution": "Some of these results are doubtful; see the notes after them.", "structure": {"cell": {"a": 3.782, "b": 8.684, "c": 13.838, "alpha": 107.13, "beta": 95.27, "gamma": 95.51}, "sites": [["Hg", "2i", 0.19, 0.4785, 0.253], ["C", "2i", 0.0567, 0.9072, 0.8717], ["C", "2i", 0.1533, 0.0924, 0.2219], ["C", "2i", 0.2116, 0.9454, 0.2376], ["C", "2i", 0.4114, 0.9473, 0.3274], ["C", "2i", 0.4742, 0.2376, 0.378], ["C", "2i", 0.4589, 0.9045, 0.6007], ["O", "2i", 0.3082, 0.7826, 0.9748], ["N", "2i", 0.1202, 0.7715, 0.8834], ["N", "2i", 0.2884, 0.236, 0.2911], ["H", "2i", 0.1026, 0.8321, 0.1799], ["H", "2i", 0.1591, 0.0227, 0.929], ["H", "2i", 0.2999, 0.8957, 0.5296], ["H", "2i", 0.3563, 0.6704, 0.9668], ["H", "2i", 0.4215, 0.6442, 0.5689], ["H", "2i", 0.468, 0.8347, 0.3406], ["Cl", "2i", 0.1233, 0.38, 0.6059], ["Cl", "2i", 0.5295, 0.5678, 0.1313]], "relaxed_in": "r²SCAN+rVV10", "starting_structure": "a measured one from the Crystallography Open Database"}, "values": {"sites": {"Hg": {"Vzz_1e21_V_per_m2": 27.3, "asymmetry": 0.53, "Vzz_axis": "at 76° to its shortest bond (to N)", "isotope": "201Hg", "quadrupole_coupling_size_MHz": 256, "highest_NQR_line_MHz": 134}, "C1": {"Vzz_1e21_V_per_m2": 2.73, "asymmetry": 0.28}, "C2": {"Vzz_1e21_V_per_m2": 2.47, "asymmetry": 0.85}, "C3": {"Vzz_1e21_V_per_m2": 3.43, "asymmetry": 0.16}, "C4": {"Vzz_1e21_V_per_m2": 4.4, "asymmetry": 0.05}, "C5": {"Vzz_1e21_V_per_m2": 3.78, "asymmetry": 0.73}, "C6": {"Vzz_1e21_V_per_m2": 3.38, "asymmetry": 0.08}, "O": {"Vzz_1e21_V_per_m2": 20.0, "asymmetry": 0.68, "isotope": "17O", "quadrupole_coupling_size_MHz": 12.4, "highest_NQR_line_MHz": 3.45}, "N1": {"Vzz_1e21_V_per_m2": -10.5, "asymmetry": 0.6, "isotope": "14N", "quadrupole_coupling_size_MHz": 5.2, "highest_NQR_line_MHz": 4.67}, "N2": {"Vzz_1e21_V_per_m2": -5.99, "asymmetry": 0.08, "isotope": "14N", "quadrupole_coupling_size_MHz": 2.96, "highest_NQR_line_MHz": 2.28}, "H1": {"Vzz_1e21_V_per_m2": 2.68, "asymmetry": 0.08, "isotope": "2H", "quadrupole_coupling_size_MHz": 0.185, "highest_NQR_line_MHz": 0.142}, "H2": {"Vzz_1e21_V_per_m2": 2.56, "asymmetry": 0.08, "isotope": "2H", "quadrupole_coupling_size_MHz": 0.177, "highest_NQR_line_MHz": 0.136}, "H3": {"Vzz_1e21_V_per_m2": 2.74, "asymmetry": 0.05, "isotope": "2H", "quadrupole_coupling_size_MHz": 0.189, "highest_NQR_line_MHz": 0.144}, "H4": {"Vzz_1e21_V_per_m2": 3.21, "asymmetry": 0.2, "isotope": "2H", "quadrupole_coupling_size_MHz": 0.222, "highest_NQR_line_MHz": 0.177}, "H5": {"Vzz_1e21_V_per_m2": 2.62, "asymmetry": 0.07, "isotope": "2H", "quadrupole_coupling_size_MHz": 0.181, "highest_NQR_line_MHz": 0.139}, "H6": {"Vzz_1e21_V_per_m2": 2.67, "asymmetry": 0.05, "isotope": "2H", "quadrupole_coupling_size_MHz": 0.184, "highest_NQR_line_MHz": 0.141}, "Cl1": {"Vzz_1e21_V_per_m2": 15.6, "asymmetry": 0.32, "isotope": "35Cl", "quadrupole_coupling_size_MHz": 30.8, "highest_NQR_line_MHz": 15.6}, "Cl2": {"Vzz_1e21_V_per_m2": 15.3, "asymmetry": 0.15, "isotope": "35Cl", "quadrupole_coupling_size_MHz": 30.2, "highest_NQR_line_MHz": 15.1}}}, "ground_state": {"method": "r²SCAN+rVV10", "program": "dft", "energy_above_hull_meV_per_atom": 329, "magnetic_order": "none"}, "notes_on_the_results": {"notes": ["Where the asymmetry is near 1, Vzz's sign and axis say little."]}, "run_times": {"this_property": ["r²SCAN+rVV10 single point with electric field gradients (36 atoms, 112 k-points): 2.1 min on 4 vCPUs (Intel Xeon)."]}}